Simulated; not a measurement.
{"formula": "Pd5Ga2Ge", "space_group": "Pbam", "property": "optical response and colour of a metal", "method": {"name": "r²SCAN", "program": "dft", "known_error": "In our tests on 21 metals, its reflectance near 633 nm missed the measured one by 4 percentage points in the median, but by 19 to 28 in copper, TiN and AuAl₂, and in an earlier test by 38 in VN."}, "notes": ["The spectrum is that of independent particles, without local fields or spin–orbit coupling. The free electrons' damping isn't calculated, but taken as 0.1 eV. The transitions between bands are smeared by 0.1 eV, and their lifetimes, which would smooth peaks and dips, are left out.", "A reflectance is a flat surface's at normal incidence, and the colour is that of its mirror reflection in daylight. They and ε are means over polarisations. The film is free-standing and has that mean ε, and the sunlight is AM1.5G. The sphere is far smaller than the wavelength, and a value for a range is a mean over photon energy.", "The lowest plasmon is taken as the first energy at which ε₁ rises through zero with an ε₂ under 2, or under 5 if that zero is sharp. The strongest peak of energy loss can lie far higher. Over 8 eV ε₁ often grazes zero, so the plasmon can be many eV wide, and another zero could have counted. Its energy hasn't been tested against measurement."], "structure": {"cell": {"a": 5.593, "b": 10.493, "c": 4.04}, "sites": [["Pd", "2a", 0, 0, 0], ["Pd", "4g", 0.1191, 0.2753, 0], ["Pd", "4h", 0.1809, 0.5992, 0.5], ["Ga", "4h", 0.1206, 0.8463, 0.5], ["Ge", "2c", 0, 0.5, 0]], "relaxed_in": "r²SCAN", "starting_structure": "a calculated one from the Alexandria database"}, "values": {"unscreened_plasma_energy_of_free_electrons_eV": 4.37, "least_unscreened_plasma_energy_over_polarisations_eV": 3.77, "polarisation_of_plasmon_and_onset": "along c", "lowest_plasmon_eV": 17.52, "interband_onset_eV": null, "reflectance_percent": {"450 nm": 48, "550 nm": 55, "633 nm": 57, "650 nm": 56}, "permittivity_at_633_nm": {"ε1": -3.6, "ε2": 18}, "interband_ε2": {"0.5 eV": 95, "0.75 eV": 62, "1 eV": 38, "1.25 eV": 20, "1.5 eV": 14, "2 eV": 17, "3 eV": 9.6, "5 eV": 7.9}, "plasmonic_quality_−ε1/ε2_at_633_nm": 0.2, "colour_CIELAB": {"L*": 79, "a*": 1, "b*": 6, "C*": 6}, "sunlight_absorbed_by_an_opaque_piece_percent": 38, "daylight_through_a_10_nm_film_percent": 30, "width_of_hyperbolic_range_eV": 0.0, "absorption_of_a_small_sphere_in_water_um2_per_um3": {"400 to 700 nm": 21, "700 to 1350 nm": 6.1}, "mean_interband_ε2_from_800_to_2500_nm": 42}, "ground_state": {"method": "r²SCAN", "program": "dft", "energy_above_hull_meV_per_atom": 44, "magnetic_order": "none"}, "notes_on_the_results": {"notes": ["The free electrons' plasma energy is 4.37 eV (4.3 along a, 3.8 along b and 4.9 along c). The plasmon is given for light polarised along c, where the crystal conducts best. That polarisation's ε₁ first rises through zero at 3.44 eV, but with an ε₂ of 7.7 that is too damped to count as a plasmon. The lowest zero that is sharp, or has little loss, is the plasmon at 17.52 eV.", "For light polarised along c, the ε₂ of the transitions between bands is already over 1 at 0.3 eV, the lowest energy that is looked at, so no onset is given. A clear window, in which it stays under 1 just above the plasmon, is looked for only where the plasmon lies under 5 eV.", "The absorption of a small sphere of it in water has no strong, clear peak between 0.5 and 5 eV, but rises to 49 μm² per μm³ by 5 eV. The sphere's plasmon needs ε₁ near −3.5 and a small ε₂.", "From 6.19 eV to 6.71 eV, ε₁ is negative for one polarisation and positive for another, and that is the widest of several such stretches. But to count as hyperbolic it has to be larger in size than ε₂ in both, and no such range is 0.05 eV wide. Within that stretch it comes nearest at 6.42 eV, where ε is 0.53 + 7.1i along a, −0.54 + 7.4i along b and −0.21 + 6.9i along c."]}, "run_times": {"this_property": ["r²SCAN single point with independent-particle optics (16 atoms, 240 k-points, 120-point k-mesh for the optics, 255 bands, k·p interpolation between the k-points): 11 min on 4 vCPUs (AMD EPYC 7R43)."]}}